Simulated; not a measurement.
{"formula": "Pd4SnB", "space_group": "Cmc2_1", "property": "electric field gradients and quadrupole couplings", "method": {"name": "r²SCAN", "program": "our DFT code", "known_error": "In our tests on 74 crystals, 83 quadrupole couplings of various elements lay typically 10% from the measured ones, and within 25% four times in five, though small ones can be far off."}, "notes": ["The gradients are for atoms at rest. Vzz is the tensor's principal value of largest size. A coupling is the size of eQVzz/h, for the isotope's tabulated quadrupole moment Q (Stone, IAEA, INDC(NDS)-0833, 2021). A site's number counts its element's sites in the structure's order.", "Spin–orbit coupling is left out, which can move the gradients at and beside Sn. In our tests it moved some heavy elements' by next to nothing, and Bi's in Bi₂Se₃ by over half."], "caution": "Some of these results are doubtful; see the notes after them.", "values": {"sites": {"Pd1": {"Vzz_1e21_V_per_m2": -4.37, "asymmetry": 0.45, "isotope": "105Pd", "quadrupole_coupling_size_MHz": 69.8, "highest_NQR_line_MHz": 20.2}, "Pd2": {"Vzz_1e21_V_per_m2": 3.8, "asymmetry": 0.05, "isotope": "105Pd", "quadrupole_coupling_size_MHz": 60.7, "highest_NQR_line_MHz": 18.2}, "Pd3": {"Vzz_1e21_V_per_m2": 4.0, "asymmetry": 0.78, "isotope": "105Pd", "quadrupole_coupling_size_MHz": 63.8, "highest_NQR_line_MHz": 17.5}, "Pd4": {"Vzz_1e21_V_per_m2": 3.3, "asymmetry": 0.55, "isotope": "105Pd", "quadrupole_coupling_size_MHz": 52.7, "highest_NQR_line_MHz": 15.0}, "Sn": {"Vzz_1e21_V_per_m2": 16.7, "asymmetry": 0.16}, "B": {"Vzz_1e21_V_per_m2": 0.41, "asymmetry": 0.4, "Vzz_axis": "along a (towards a neighbouring Pd)", "isotope": "11B", "quadrupole_coupling_size_MHz": 0.405, "highest_NQR_line_MHz": 0.208}}}, "structure": {"cell": {"a": 4.36, "b": 14.92, "c": 5.635}, "sites": [["Pd", "4a", 0, 0.0283, 0], ["Pd", "4a", 0, 0.1741, 0.3783], ["Pd", "4a", 0, 0.2101, 0.8752], ["Pd", "4a", 0, 0.4104, 0.1373], ["Sn", "4a", 0, 0.3689, 0.6228], ["B", "4a", 0, 0.0971, 0.6715]], "relaxed_in": "r²SCAN", "starting_structure": "a calculated one from the Alexandria database"}, "ground_state": {"method": "r²SCAN", "program": "our DFT code", "energy_above_hull_meV_per_atom": 72, "magnetic_order": "none"}, "notes_on_the_results": {"notes": ["By Löwdin's projections, B's p orbital along the axis of Vzz holds 0.80 electrons, and the two across it 0.82 each on average. These counts move charge from anions to cations, so they compare only between sites with like neighbours, and to about 0.03 electron. In our tests an imbalance of under 0.2 electron followed the gradient poorly.", "The gradient at Pd1, Pd2, Pd3 and Pd4 is what is left of large parts that cancel. In our repeats of gradients over 0.3 × 10²¹ V/m² that passed our other checks, our DFT code's and VASP's sizes differed by over a quarter at 3 of 36 sites of Pd and 12 of 55 of Pt.", "At Pd1, Pd2, Pd3, Pd4 and Sn, a coarser mesh of k-points may change the gradient by up to a quarter, or by 0.04 × 10²¹ V/m² where it is small."]}, "run_times": {"this_property": ["Our DFT code, r²SCAN single point with electric field gradients (12 atoms, 1,050 k-points): 52 s on 16 vCPUs (Intel Xeon).", "Our DFT code, r²SCAN single point with electric field gradients (12 atoms, 480 k-points): 31 s on 4 vCPUs (AMD EPYC).", "Our DFT code, r²SCAN single point (12 atoms, 480 k-points): 48 s on 4 vCPUs (AMD EPYC).", "Together these used 19 vCPU-minutes."]}}